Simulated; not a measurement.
{"formula": "ScCu2Ag", "space_group": "Fm-3m", "property": "relaxed structure and formation energy", "method": {"name": "r²SCAN", "program": "dft", "known_error": "On alloys and other crystals with few anions or none in our tests, it missed measured formation enthalpies by 0.05 eV per atom and volumes by 1.5% on average. Its competing phases and elements may have used any of our builds. Put on one zero, their energies agreed within 0.13 meV per atom in nine of ten, but about one magnetic run in fifty ended in another state."}, "notes": ["A learned potential took the relaxation's first steps, and DFT finished it. No distortion of lower symmetry was looked for, except any that an order of spins or orbitals brings, so the crystal may be unstable against one.", "The hull is built from a list of measured and predicted phases of these elements, in the same method. Most of those were relaxed by a learned potential and then loosely by DFT, which in a few left the potential's cell as it was.", "In our tests the cohesive energies of 22 transition metals missed by 0.4 eV per atom on average, and a compound carries its elements' errors in proportion.", "The states at the Fermi level are averaged over about 0.1 eV.", "The formation energy is relative to hcp Sc (ferromagnetic in r²SCAN, unlike the real metal; the moments lower that metal by about 40 meV per Sc atom), fcc Cu and fcc Ag.", "Our list of phases has no other structure of this formula, so none was compared."], "structure": {"cell": {"a": 6.256}, "sites": [["Sc", "4a", 0, 0, 0], ["Cu", "8c", 0.25, 0.25, 0.25], ["Ag", "4b", 0.5, 0.5, 0.5]], "relaxed_in": "r²SCAN", "before_relaxation": {"source": "a calculated one from the Alexandria database", "space_group": "Fm-3m", "cell": {"a": 6.331}, "sites": [["Sc", "4a", 0, 0, 0], ["Cu", "8c", 0.25, 0.25, 0.25], ["Ag", "4b", 0.5, 0.5, 0.5]]}}, "values": {"formation_energy_eV_per_atom": -0.134, "energy_above_hull_meV_per_atom": 108, "cohesive_energy_eV_per_atom": 3.81, "band_gap_eV": 0.0, "states_at_fermi_level_per_eV_per_atom": 0.6, "unenhanced_sommerfeld_coefficient_mJ_per_K2_per_mol_of_atoms": 1.41, "density_g_per_cm3": 7.59, "volume_Å3_per_atom": 15.3, "magnetic_order": "none", "dimensions_of_bonding": 3, "is_polar": false, "nearest_neighbours_Å": {"Cu–Ag": 2.71, "Sc–Cu": 2.71}, "neighbours": {"Sc": "8 Cu at 2.71 Å and 6 Ag at 3.13 Å", "Cu": "4 Sc at 2.71 Å, 4 Ag at 2.71 Å and 6 Cu at 3.13 Å", "Ag": "8 Cu at 2.71 Å and 6 Sc at 3.13 Å"}, "lowest_mixture_of_other_formulas": [{"formula": "Sc2Cu7", "space_group": "C2/m", "share_of_atoms": 0.5, "formation_energy_eV_per_atom": -0.219, "structure_is_from": "our own calculations"}, {"formula": "ScAg2", "space_group": "I4/mmm", "share_of_atoms": 0.333, "formation_energy_eV_per_atom": -0.292, "structure_is_from": "the Materials Project"}, {"formula": "ScCu4Ag", "space_group": "F-43m", "share_of_atoms": 0.167, "formation_energy_eV_per_atom": -0.209, "structure_is_from": "Alexandria"}], "energy_above_that_mixture_meV_per_atom": 108}, "notes_on_the_results": {"notes": ["No lower state came from starting with parallel or opposed spins."]}, "run_times": {"relaxation_and_ground_state": ["The learned potential PET-MAD, first guess at the structure, which DFT may not use (4 atoms): 12 s on 4 vCPUs (Intel Xeon).", "r²SCAN single point, 7 runs: from 5 s (4 atoms, 8×8×8 k-mesh, light settings) to 22 s (8 atoms, 256 k-points, spin-polarised, light settings) on 4 vCPUs (Intel Xeon), summing to 71 s.", "r²SCAN relaxation, 2 runs (4 atoms, 4 steps): 11 s (9×9×9 k-mesh) and 14 s (15×15×15 k-mesh) on 4 vCPUs (Intel Xeon).", "r²SCAN single point with band energies (4 atoms, 9×9×9 k-mesh, bands at 132 k-points): 8 s on 4 vCPUs (Intel Xeon).", "Together these used 7.7 vCPU-minutes."]}}